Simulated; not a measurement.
{"formula": "Mg3In2Ga2", "space_group": "C2/m", "property": "Bader charges", "method": {"name": "r²SCAN, with Bader's analysis of the density", "program": "our DFT code", "known_error": "In our tests on over 100 crystals, our DFT code's and VASP's mean charges of an element differed by 0.01 e in the median, and by about 0.3 e at most, in perchlorates, where our DFT code's match a calculation with all the electrons."}, "notes": ["A Bader charge is not an oxidation state: in a salt it's usually smaller, and in an alloy it also counts how the atoms share the space.", "Our own script averages the atoms' charges, and gives any maximum of the density on a bond between two like atoms of a non-metal or metalloid to those atoms.", "Electrons between the atoms, as in an electride, count as an atom's unless the density has a maximum there."], "structure": {"cell": {"a": 13.518, "b": 3.177, "c": 7.306, "beta": 106.92}, "sites": [["Mg", "2a", 0, 0, 0], ["Mg", "4i", 0.2828, 0, 0.8347], ["In", "4i", 0.1111, 0, 0.4266], ["Ga", "4i", 0.4041, 0, 0.2341]], "relaxed_in": "r²SCAN", "starting_structure": "a calculated one from the Alexandria database"}, "values": {"mean_charges_e": {"Mg": 1.4, "In": -0.64, "Ga": -1.46}, "mean_basin_volumes_Å3": {"Mg": 8.3, "In": 31.2, "Ga": 31.5}}, "ground_state": {"method": "r²SCAN", "program": "our DFT code", "energy_above_hull_meV_per_atom": 98, "magnetic_order": "none"}, "run_times": {"this_property": ["Our DFT code, r²SCAN single point with Bader charges (7 atoms, 648 k-points): 9 s on 16 vCPUs (AMD EPYC)."]}}